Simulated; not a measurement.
{"formula": "GdScO3", "space_group": "Pnma", "property": "band gap", "method": {"name": "HSE06, without phonons or spin–orbit coupling", "program": "dft"}, "notes": ["HSE06 with spin–orbit coupling isn't set up here for magnets.", "The remaining notes are on the crystal's structure and ground state.", "r²SCAN can choose the wrong magnetic order, or give one to a crystal that really has none."], "caution": "The crystal's structure or ground state is in some doubt; see the notes after the results.", "values": {"band_gap_eV": 6.19, "gap_type": "direct", "valence_top_at": "Γ", "conduction_bottom_at": "Γ", "least_direct_gap_eV": 6.19, "band_gap_with_spin_orbit_eV": null}, "structure": {"cell": {"a": 5.749, "b": 7.945, "c": 5.479}, "sites": [["Gd", "4c", 0.0605, 0.25, 0.4819], ["Sc", "4a", 0, 0, 0], ["O", "4c", 0.4497, 0.25, 0.6222], ["O", "8d", 0.1955, 0.5639, 0.6931]], "relaxed_in": "r²SCAN", "starting_structure": "a measured one from the Crystallography Open Database"}, "ground_state": {"method": "r²SCAN", "program": "dft", "energy_above_hull_meV_per_atom": 0, "band_gap_eV": 4.62, "magnetic_order": "antiferromagnetic"}, "notes_on_the_results": {"notes": ["The remaining notes are on the crystal's structure and ground state.", "Learned potentials relaxed some other structures of this formula and put them higher, and DFT didn't calculate them, so one may still be lower."], "on_the_method": {"known_error": "In our tests on 19 crystals other than halides to which it gave over 6 eV, HSE06 missed the measured gap, mostly an edge of absorption, by 0.65 eV on average, and was usually too narrow."}}, "run_times": {"this_property": ["HSE06 single point with band energies (20 atoms, 24 k-points, bands at 2 k-points, spin-polarised): 4.3 min on 16 vCPUs (AMD EPYC)."]}}